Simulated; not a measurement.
{"formula": "Ba2Mg9In3", "space_group": "C2/c", "property": "relaxed structure and formation energy", "method": {"name": "r²SCAN", "program": "dft", "known_error": "On alloys and other crystals with few anions or none in our tests, it missed measured formation enthalpies by 0.05 eV per atom and volumes by 1.5% on average. Its competing phases and elements may have used any of our builds. Put on one zero, their energies agreed within 0.13 meV per atom in nine of ten, but about one magnetic run in fifty ended in another state."}, "notes": ["A learned potential took the relaxation's first steps, and DFT finished it. No distortion of lower symmetry was looked for, except any that an order of spins or orbitals brings, so the crystal may be unstable against one.", "The hull is built from a list of measured and predicted phases of these elements, in the same method. Most of those were relaxed by a learned potential and then loosely by DFT, which in a few left the potential's cell as it was.", "The states at the Fermi level are averaged over about 0.1 eV.", "A label such as Mg1 counts that element's sites, in the structure's order.", "The formation energy is relative to bcc Ba, hcp Mg and tetragonal In.", "Our list of phases has no other structure of this formula, so none was compared."], "structure": {"cell": {"a": 15.574, "b": 8.936, "c": 11.797, "beta": 115.65}, "sites": [["Ba", "8f", 0.1681, 0.0848, 0.2461], ["Mg", "4e", 0, 0.3813, 0.25], ["Mg", "8f", 0.0546, 0.0975, 0.9097], ["Mg", "8f", 0.0942, 0.4189, 0.0417], ["Mg", "8f", 0.0967, 0.3289, 0.7416], ["Mg", "8f", 0.2162, 0.4213, 0.4202], ["In", "4c", 0.25, 0.25, 0], ["In", "8f", 0.0896, 0.2272, 0.4983]], "relaxed_in": "r²SCAN", "before_relaxation": {"source": "a calculated one from the Alexandria database", "space_group": "C2/c", "cell": {"a": 15.615, "b": 8.968, "c": 11.874, "beta": 115.56}, "sites": [["Ba", "8f", 0.1682, 0.0838, 0.2466], ["Mg", "4e", 0, 0.3806, 0.25], ["Mg", "8f", 0.0547, 0.0982, 0.9096], ["Mg", "8f", 0.0956, 0.4185, 0.0478], ["Mg", "8f", 0.0972, 0.3288, 0.7423], ["Mg", "8f", 0.2155, 0.4208, 0.4189], ["In", "4c", 0.25, 0.25, 0], ["In", "8f", 0.0894, 0.2277, 0.4987]]}}, "values": {"formation_energy_eV_per_atom": -0.246, "energy_above_hull_meV_per_atom": 4, "cohesive_energy_eV_per_atom": 2.15, "band_gap_eV": 0.0, "states_at_fermi_level_per_eV_per_atom": 0.32, "unenhanced_sommerfeld_coefficient_mJ_per_K2_per_mol_of_atoms": 0.77, "density_g_per_cm3": 3.76, "volume_Å3_per_atom": 26.43, "magnetic_order": "none", "dimensions_of_bonding": 3, "is_polar": false, "nearest_neighbours_Å": {"Mg–In": 2.97, "Mg–Mg": 3.02, "Ba–Mg": 3.51}, "neighbours": {"Ba": "11 Mg at 3.51 to 3.85 Å and 6 In at 3.84 to 4.04 Å", "Mg1 and Mg4": "2 In at 2.97 to 3.03 Å, 8 Mg at 3.02 to 3.65 Å and 2 Ba at 3.68 to 3.85 Å [distorted icosahedron]", "Mg2": "3 In (1 at 3.05, 1 at 3.07 and 1 at 3.11 Å), 6 Mg at 3.06 to 3.69 Å and 3 Ba (1 at 3.53, 1 at 3.54 and 1 at 3.58 Å)", "Mg3": "8 Mg at 3.03 to 3.65 Å, 3 In (1 at 3.07, 1 at 3.19 and 1 at 3.20 Å) and 2 Ba at 3.69 and 3.76 Å", "Mg5": "3 In (2 at 3.05 and 1 at 3.06 Å), 5 Mg at 3.08 to 3.61 Å and 3 Ba (1 at 3.51, 1 at 3.53 and 1 at 3.55 Å)", "In1 and In2": "8 Mg at 2.97 to 3.20 Å and 4 Ba at 3.84 to 4.04 Å"}, "lowest_mixture_of_other_formulas": [{"formula": "BaMg2In2", "space_group": "I4/mmm", "share_of_atoms": 0.536, "formation_energy_eV_per_atom": -0.421, "structure_is_from": "the Materials Project"}, {"formula": "BaMg11", "space_group": "I4_1/amd", "share_of_atoms": 0.429, "formation_energy_eV_per_atom": -0.057, "structure_is_from": "Alexandria"}, {"formula": "Mg", "share_of_atoms": 0.036}], "energy_above_that_mixture_meV_per_atom": 4}, "notes_on_the_results": {"notes": ["No moments survive from a start with parallel spins."]}, "run_times": {"relaxation_and_ground_state": ["The learned potential PET-MAD, first guess at the structure, which DFT may not use (28 atoms): 12 s on 4 vCPUs (AMD EPYC).", "r²SCAN single point, 4 runs (28 atoms): from 8 s (48 k-points, light settings) to 18 s (144 k-points) on 16 vCPUs (AMD EPYC), summing to 57 s.", "r²SCAN relaxation (28 atoms, 60 k-points, 4 steps): 17 s on 16 vCPUs (AMD EPYC).", "r²SCAN single point with band energies (28 atoms, 72 k-points, bands at 106 k-points): 75 s on 16 vCPUs (Intel Xeon).", "Together these used 41 vCPU-minutes."]}}